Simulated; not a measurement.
{"formula": "HgZnSe2", "space_group": "I-42d", "property": "point defect", "of": {"defect": "interstitial Hg"}, "method": {"name": "r²SCAN+rVV10 supercell at one k-point, searched from several starting structures in PBEsol, corrected for its size, and set against HSE06's band edges", "program": "VASP 6.6.1, with our DFT code for the band edges and the permittivity, and pydefect 0.10.1 for the correction"}, "notes": ["Charges from +2 to 0 were calculated, in a supercell of 48 atoms whose images lie 11.0 Å apart. There, at one mean-value k-point, away from Γ, VASP relaxed eight defect structures with PBEsol, and then, with r²SCAN+rVV10, the best at each charge that the defect held. A relaxation stops, often at its first step in the second functional, once it is predicted to gain under 4 meV more in the first or 8 meV in the second, and that gain is counted. One that runs out of steps may have up to 50 meV left. The size correction (after Kumagai and Oba) uses a static permittivity of 14.5 to 17.3 by axis, from our DFT code's perturbation theory with r²SCAN. That functional gives this crystal a direct gap of only 0.48 eV, so the permittivity is a rough one, from a coarse k-mesh that avoids the points of high symmetry.", "Only its likeliest places were calculated, so a lower one may have been missed. Only the nearest neighbours are listed, so longer bonds may be left out."], "caution": "Some of these results are doubtful; see the notes after them.", "values": {"host_band_gap_eV": 1.0, "stable_charges": [2, 1, 0], "further_charges_may_be_stable": true, "transition_levels": [{"charges": "+2/+1", "above_valence_band_eV": 0.98, "below_conduction_band_eV": 0.02, "kind": "shallow donor"}, {"charges": "+1/0", "above_valence_band_eV": 1.0, "below_conduction_band_eV": 0.0, "kind": "shallow donor"}], "formation_energy_with_fermi_level_at_valence_band_top_eV": {"+2": 0.43, "+1": 1.41, "0": 2.41}, "formation_energy_with_fermi_level_in_mid_gap_eV": 1.43, "growth_for_these_energies": {"favours_the_defect": "most", "chemical_potentials_from_elements_at_0_K_eV": {"Hg": 0.0}, "in_equilibrium_with": ["the phases into which the crystal would decompose, in its place", "elemental Hg"]}, "opposite_growth": {"chemical_potentials_from_elements_at_0_K_eV": {"Hg": -0.51}, "in_equilibrium_with": ["the phases into which the crystal would decompose, in its place", "elemental Se", "solid HgSe from the Materials Project"], "adds_to_formation_energy_eV": 0.51}}, "structure": {"cell": {"a": 5.914, "c": 11.631}, "sites": [["Hg", "4a", 0, 0, 0], ["Zn", "4b", 0, 0, 0.5], ["Se", "8d", 0.2815, 0.25, 0.125]], "relaxed_in": "r²SCAN+rVV10", "starting_structure": "a calculated one from the Alexandria database"}, "ground_state": {"method": "r²SCAN+rVV10", "program": "our DFT code", "energy_above_hull_meV_per_atom": 17, "magnetic_order": "none"}, "notes_on_the_results": {"notes": ["Aligned by the mean electrostatic potential, HSE06's valence-band top lies 0.28 eV below r²SCAN+rVV10's, and its conduction-band bottom 0.29 eV above r²SCAN+rVV10's, whose gap is 0.44 eV with the supercell's settings. These values leave out spin–orbit coupling, which narrows the ground state's gap by 0.08 eV. Unless it is said below, a deep level stays put while those edges move, so its depth changes by that edge's shift.", "The level (+2/+1) is shallow: no deeper state of its electron was found by a search that began in PBEsol, and a hydrogen-like model with a calculated band mass of 0.076 free-electron masses binds it by roughly 0.017 eV. The level (+1/0) is shallow: no deeper state of its electron was found by a search that began in PBEsol, and a hydrogen-like model with a calculated band mass of 0.076 free-electron masses binds it by under 0.01 eV.", "At a charge of +2, it has 4 Se at 2.59 to 2.78 Å, 1 Hg at 3.01 Å and 2 Zn at 3.09 Å.", "At a charge of 0 it or the atoms near it can rearrange, but the best such structure that was found misses being stable by 0.14 eV where it comes nearest: it has 2 Zn at 2.72 Å, 2 Hg at 2.76 Å and 6 Se at 3.04 to 3.16 Å.", "These energies put the crystal 17 meV per atom above its competing phases of other formulas, which is within the functional's error, so it is taken as level with them, which narrows the chemical potentials' range or fixes them.", "No run was made at a negative charge, since the search stops where PBEsol shows no level of the defect's own for more electrons, so such a state isn't ruled out.", "The remaining notes are on the crystal's structure and ground state.", "Only estimates put some other structures of this formula higher, so one may still be lower. They rest partly on a stored DFT result in our DFT code's r²SCAN, shifted by a fit to the scale of our DFT code's r²SCAN+rVV10, and partly on a structure that a learned potential relaxed, and DFT didn't.", "In r²SCAN+rVV10, a gap as narrow as this crystal's is often half the real one, or less."], "on_the_method": {"known_error": "This sort of defect wasn't checked systematically, but donors' levels deeper than 0.1 eV were 0.4 eV from measured ones on average, and anion vacancies' 0.6 eV; formation energies were 0.5 eV off for Schottky and Frenkel pairs, nearly all in halides, and a like calculation of neutral oxygen vacancies was 0.8 eV off."}}, "run_times": {"this_property": ["Our DFT code, r²SCAN single point, 2 runs (8 atoms): 8 s (75 k-points) and 15 s (200 k-points) on 4 vCPUs (AMD EPYC).", "Our DFT code, r²SCAN single point with band energies, 2 runs (8 atoms, 147 k-points): 8 s (bands at 3 k-points) and 23 s (bands at 70 k-points) on 4 vCPUs (AMD EPYC).", "Our DFT code, HSE06 single point (8 atoms, 75 k-points): 44 s on 16 vCPUs (Intel Xeon).", "Our DFT code, r²SCAN single point with band energies (8 atoms, 5×5×5 k-mesh, bands at 4 k-points): 14 s on 4 vCPUs (Intel Xeon).", "Our DFT code, r²SCAN DFPT permittivity and Born charges with their ground state (8 atoms, 75 k-points): 23 min on 4 vCPUs (Intel Xeon).", "Our DFT code, r²SCAN DFPT Γ-point phonons with their ground state (8 atoms, 75 k-points): 12 min on 16 vCPUs (Intel Xeon).", "pydefect, finite-size charge corrections, 8 runs: 2 to 3 s each on 4 vCPUs (AMD EPYC), summing to 20 s.", "Its runs, timed or not, include those on the perfect crystal, and any on an element, but not those behind its hull of competing phases."]}}